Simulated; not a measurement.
{"film": "amorphous In–Ga–Zn oxide (In:Ga:Zn = 1:2:1)", "defect": "one added H", "method": "Plane-wave PAW DFT in VASP 6.6.1, with the potentials In_d, Ga_d_GW, Zn, O and H, at 450 eV, in a periodic amorphous cell of about 72 metal atoms, made self-consistent at the one k-point (¼, ¼, ¼). Each run begins with a rough one in PBEsol, which in a charged cell gives a BRMIX warning, as it starts from neutral atoms. Every run is a single point at a structure that r²SCAN relaxed in our DFT code, in a cell that a learned potential had quenched. A defect's structure is a minimum from a search about one site. It needn't be the lowest there, nor its charge the stable one. The cell has one defect for about 100 O, and a uniform background cancels any charge. Its O are matched to the perfect film's by the least movement, which also names any vacant site, and a distance from the defect is from the nearest of that site and its H. r²SCAN and LAK are meta-GGAs, and HSE06 is a screened hybrid. A shift is a core electron's binding energy, as XPS sees it, less its element's mean in the perfect cell. An initial-state shift has no hole, and is that of the depth of r²SCAN's 1s level, for the metals too. A shift with the hole comes from the cost in total energy of taking an electron from one atom's O 1s, In 3d, Ga 2p or Zn 2p shell and out of the cell, while the valence electrons relax, without spin, and the atoms and the other core electrons are held. That cost less the 1s level's depth is set against its mean over eight O, or two atoms of that metal, drawn at random from the perfect cell, and the difference is added to the initial-state shift. A defect's cell is aligned with the perfect one on the levels of the half of the atoms that lie furthest from the defect. The atoms described are any hydroxyl's O, the nearest metal to any H on metal and, where electrons are trapped, the nearby metal or pair of metals whose spheres gain most s electrons in r²SCAN. Beside an H, those must also match the metals that hold the electrons in our DFT code. If that leaves no O or no metal, the most changed one is added, which is that within 4 Å whose 1s level the defect moves most, up or down. In, Ga and Zn count as bonded to O within 2.65, 2.35 and 2.5 Å, and to H within 2.45, 2.2 and 2.25, and H to O within 1.3.", "film's_making": "The film is modelled by 8 cubic, periodic and stoichiometric cells of 171 atoms, with no surface and no hydrogen of their own. A learned potential cooled each from a melt, at 10 K/ps from 1,900 to 700 K, at no pressure. r²SCAN relaxed the cells to zero pressure, though a cube keeps a shear stress of about 1 GPa, and aged them: it put a vacancy (neutral, and +2) or a proton at each O, or a hydride beside each metal atom, relaxed, undid that and relaxed again, and kept any form that was over 0.04 eV lower with no O–O or metal–metal bond. A wider search can still find lower ones. A sputtered or ALD film isn't made so, and its structure may differ.", "known_errors": "An initial-state shift can have the wrong sign beside a defect: in our first 450 or so defects, r²SCAN's hole added 0.4 to 1.0 eV at a hydroxyl, and took 0.3 to 1.0 eV from a metal with trapped electrons, 0.2 ± 0.1 from a hydride's metal and 0.1 ± 0.2 from an O beside a vacancy. Beside a charged defect that was alone, with no free carriers, the shifts would be roughly 0.2 eV higher for each positive charge and lower for each negative one, which can be 100% of them, and that isn't added. The few drawn atoms leave the zero of the shifts with a hole unsure by about 0.04 eV, or 8% of a shift of 0.5 eV. In five defects' cells, a cutoff of 600 eV or four k-points moved r²SCAN's shifts by at most 0.01 eV, or 2% of their mean size. Between gases, such shifts were within about 5% of those of PySCF with all electrons, though each metal had only two or three gases. No larger cell was tried, and no second code has repeated a film.", "lab_check": "Against hydroxyls' measured O 1s shifts in eight crystalline hydroxides and oxyhydroxides, r²SCAN's were 14% (0.16 eV) off on average, mostly too small, which passes our bar of 25%. LAK's and HSE06's were 12% off. In amorphous InGaZnO₄, ZnGa₂O₄ and ZnAl₂O₄, seven separations of O 1s from a metal's line, less the same in that metal's own oxide, were 92% (0.23 eV) off in r²SCAN, which misses that bar, though the sources themselves scatter by 0.1 to 0.3 eV. The shifts of metal–metal bonds in GaSe and InSe had the right sign and were 33% too small, but are too few for a test. No shift at a vacancy or a hydride was checked.", "series": "XPS shifts: added H atoms in amorphous In–Ga–Zn oxide (In:Ga:Zn = 1:2:1)", "cell": {"name": "cell 2, site 124", "atoms_with_no_defect": "In18 Ga36 Zn18 O99", "side_Å": 12.88, "film's_density_g/cm³": 5.66}, "charge": "−1", "hydrogen_is": "H on metal", "atoms_within_4_Å_of_the_defect_or_described_below,_by_their_numbers_in_this_cell,_xyz_in_Å": "H 171: 0.00 0.00 0.00; In 16: 1.62 0.60 -0.41; O 79: 1.41 -1.50 -1.55; In 11: -0.63 -1.10 -2.27; O 126: -1.00 0.98 -2.34; O 83: 1.12 2.62 0.06; O 123: -1.21 -0.41 2.73; In 12: -0.81 2.86 -1.21; O 137: -0.81 -2.91 -1.16; O 84: 3.20 0.26 0.84; In 2: 0.97 -3.22 -0.11; O 109: -2.32 2.45 0.22; O 85: 0.76 1.82 2.75; Ga 19: 0.10 -1.75 2.95; O 105: -0.22 -3.00 1.67; O 124: 1.69 -0.85 3.18; O 125: 2.87 0.67 -2.28; Ga 50: -0.86 1.29 3.46; Ga 32: -2.91 -1.00 2.24; Zn 64: 3.08 -1.42 1.93; O 130: -3.18 -2.18 0.88", "about_this_form": ["This form came from a search for H on metal, which usually isn't the lowest at this charge: in r²SCAN a hydroxyl beside a metal–metal bond is often lower."], "atoms": [{"line": "O 1s of atom 83", "is": "the most changed O within 4 Å", "neighbours_(and_how_many_O_each_metal_has)": "Ga at 1.95 Å (5 O), Ga at 2.09 Å (5 O), In at 2.13 Å (4 O), In at 2.32 Å (6 O)", "from_the_defect_Å": 2.85, "in_the_perfect_film": "Ga at 1.89 Å (5 O), In at 2.10 Å (5 O), In at 2.18 Å (6 O)", "moved_from_there_Å": 0.7, "initial-state_shift_in_r²SCAN_eV": 0.02, "of_which_the_change_from_the_perfect_film_eV": 0.39, "shift_with_the_hole_eV": {"r²SCAN": -0.16, "LAK": -0.13, "HSE06": -0.17}}, {"line": "In 3d of atom 16", "is": "the nearest metal to an H on metal", "neighbours": "O at 2.04, 2.13, 2.25 and 2.40 Å; H at 1.78 Å; nearest metal Ga at 3.05 Å", "from_the_defect_Å": 1.78, "in_the_perfect_film": "O at 2.07, 2.10, 2.17, 2.20 and 2.24 Å; nearest metal Ga at 2.94 Å", "moved_from_there_Å": 0.63, "initial-state_shift_in_r²SCAN_eV": 0.35, "of_which_the_change_from_the_perfect_film_eV": 0.0, "shift_with_the_hole_eV": {"r²SCAN": 0.21, "LAK": 0.22, "HSE06": 0.19}}], "other_atoms_within_4_Å": {"columns": "the atom (and its neighbours), its distance from the defect in Å, its initial-state shift in r²SCAN, and the change in that from the perfect film, in eV", "rows": ["O 79 (In3Ga, was In2Ga) 2.58 0.21 -0.19", "In 11 (5 O) 2.60 0.11 0.28", "O 126 (In2Ga) 2.73 0.14 0.16", "O 123 (Ga3) 3.01 0.78 -0.04", "In 12 (6 O) 3.21 -0.57 0.17", "O 137 (In2Ga) 3.23 0.17 -0.31", "O 84 (InGaZn) 3.32 -0.02 -0.01", "In 2 (5 O, was 4 O) 3.36 0.05 -0.23", "O 109 (In2Ga) 3.38 -0.16 0.18", "O 85 (Ga3) 3.39 0.09 0.31", "Ga 19 (4 O) 3.43 0.22 -0.08", "O 105 (In2Ga) 3.44 -0.02 -0.19", "O 124 (Ga2Zn) 3.70 0.30 -0.06", "O 125 (InGa2) 3.73 0.26 0.28", "Ga 50 (4 O) 3.79 0.38 0.12", "Ga 32 (4 O) 3.81 0.23 -0.05", "Zn 64 (4 O) 3.91 -0.26 -0.09", "O 130 (Ga3) 3.96 0.12 -0.24"]}, "initial-state_shifts_in_r²SCAN_of_the_cell's_99_O": {"mean_change_from_the_perfect_film_of_the_12_within_4_Å_eV": 0.02, "greatest_eV": {"here": 0.78, "at_the_same_sites_in_the_perfect_film": 0.82}, "number_over_+0.8_eV": {"here": 0, "at_the_same_sites_in_the_perfect_film": 1}}, "rough_addition_to_the_shifts_beside_the_defect_if_it_were_alone,_with_no_background_or_free_carriers,_as_a_point_charge_in_the_film's_calculated_static_permittivity_eV": -0.21, "mean_seconds_for_one_hole_on_16_vCPUs,_with_the_last_two_starting_from_r²SCAN's_orbitals": {"the start in PBEsol": 276, "r²SCAN": 514, "LAK": 551, "HSE06": 2988}, "run_times": ["r²SCAN ground state, with core levels and field gradients, in VASP, 2 runs (171 to 172 atoms): 745 to 804 s each on 16 vCPUs (AMD EPYC).", "single points with a core hole in r²SCAN, then LAK, then HSE06, in VASP, 2 runs (172 atoms): 4,117 to 4,546 s each on 16 vCPUs (AMD EPYC, Intel Xeon).", "LAK ground state, with core levels and field gradients, in VASP (172 atoms): 725 s on 16 vCPUs (Intel Xeon).", "HSE06 ground state, with core levels and field gradients, in VASP (172 atoms): 3,239 s on 16 vCPUs (Intel Xeon)."]}